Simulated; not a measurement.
{"formula": "Cs2RbPaO4", "space_group": "P2/m", "property": "relaxed structure and formation energy", "method": {"name": "r²SCAN", "program": "dft", "known_error": "On compounds of Pa to Cm in our tests, with or without rVV10, it missed over 50 measured formation enthalpies by 0.07 to 0.08 eV per atom and 147 volumes by 2.2% on average. Its competing phases and elements may have used any of our builds. Put on one zero, their energies agreed within 0.13 meV per atom in nine of ten, but about one magnetic run in fifty ended in another state."}, "notes": ["A learned potential took the relaxation's first steps, and DFT finished it. No distortion of lower symmetry was looked for, except any that an order of spins or orbitals brings, so the crystal may be unstable against one.", "The values with spin–orbit coupling rest on a further run, with no atom moved. All the others leave it out. With Pa to Cm we haven't tested the coupling's effect on the formation energy against measurement, and it can differ much between functionals and between programs.", "The hull is built from a list of measured and predicted phases of these elements, in the same method. Most of those were relaxed by a learned potential and then loosely by DFT, which in a few left the potential's cell as it was.", "In our tests the cohesive energies of Th to Cm missed by up to 1 eV per atom.", "A label such as Cs1 counts that element's sites, in the structure's order.", "The formation energy is relative to bcc Cs, bcc Rb, tetragonal Pa and O₂ molecules.", "Our list of phases has no other structure of this formula, so none was compared.", "Few compounds of Pa have been made, so a missing competing phase is likelier than usual.", "Protactinium has no stable isotope, so this crystal is radioactive.", "Where empty 5f levels set the gap, that in r²SCAN can be far narrower than a hybrid functional's, and we haven't tested it against measurement.", "With spin–orbit coupling a gap in r²SCAN is usually too narrow, so it needn't be nearer the real one than the gap without."], "structure": {"cell": {"a": 7.02, "b": 3.703, "c": 7.319, "beta": 112.69}, "sites": [["Cs", "1a", 0, 0, 0], ["Cs", "1e", 0.5, 0.5, 0], ["Rb", "1f", 0, 0.5, 0.5], ["Pa", "1g", 0.5, 0, 0.5], ["O", "2m", 0.3233, 0, 0.6634], ["O", "2n", 0.3147, 0.5, 0.3199]], "relaxed_in": "r²SCAN", "before_relaxation": {"source": "a calculated one from the Alexandria database", "space_group": "P2/m", "cell": {"a": 7.118, "b": 3.732, "c": 7.395, "beta": 113.1}, "sites": [["Cs", "1a", 0, 0, 0], ["Cs", "1e", 0.5, 0.5, 0], ["Rb", "1f", 0, 0.5, 0.5], ["Pa", "1g", 0.5, 0, 0.5], ["O", "2m", 0.3247, 0, 0.6625], ["O", "2n", 0.3159, 0.5, 0.3202]]}}, "values": {"formation_energy_eV_per_atom": -2.568, "energy_above_hull_meV_per_atom": 7, "cohesive_energy_eV_per_atom": 5.05, "band_gap_eV": 2.51, "gap_is_direct": false, "least_direct_gap_eV": 2.6, "density_g_per_cm3": 6.11, "volume_Å3_per_atom": 21.94, "magnetic_order": "none", "formation_energy_with_spin_orbit_eV_per_atom": -2.579, "band_gap_with_spin_orbit_eV": 2.39, "least_direct_gap_with_spin_orbit_eV": 2.48, "dimensions_of_bonding": 3, "is_polar": false, "nearest_neighbours_Å": {"Pa–O": 2.03, "Rb–O": 2.81, "Cs–O": 2.95}, "neighbours": {"Cs1": "6 O (4 at 3.13 and 2 at 3.94 Å) and 2 Cs at 3.70 Å [CsO₆ octahedron, uneven bonds, angles 73 to 107°; 4 more O at 4.43 to 4.50 Å]", "Cs2": "6 O (4 at 2.95 and 2 at 3.09 Å)", "Rb": "6 O (4 at 2.81 and 2 at 2.98 Å)", "Pa": "6 O (2 at 2.03 and 4 at 2.35 Å, the nearest two 180° apart) [PaO₆ octahedron, uneven bonds, angles 76 to 104°]", "O1": "1 Pa at 2.03 Å, 2 Rb at 2.81 Å and 3 Cs (2 at 2.95 and 1 at 3.94 Å)", "O2": "2 Pa at 2.35 Å (104° apart), 1 Rb at 2.98 Å and 3 Cs (1 at 3.09 and 2 at 3.13 Å)"}, "shortest_distances_of_other_pairs_Å": {"Rb–Rb": 3.7, "Pa–Pa": 3.7, "Rb–Pa": 3.97, "Cs–Rb": 3.98, "Cs–Pa": 3.98}, "lowest_mixture_of_other_formulas": [{"formula": "Cs5PaO5", "space_group": "C2/c", "share_of_atoms": 0.55, "formation_energy_eV_per_atom": -2.201, "structure_is_by_analogy": true}, {"formula": "RbPaO3", "space_group": "Pm-3m", "share_of_atoms": 0.25, "formation_energy_eV_per_atom": -3.357, "structure_is_from": "the Materials Project"}, {"formula": "Rb3PaO4", "space_group": "P2/c", "share_of_atoms": 0.2, "formation_energy_eV_per_atom": -2.624, "structure_is_by_analogy": true}], "energy_above_that_mixture_meV_per_atom": 7}, "notes_on_the_results": {"notes": ["Through its 6 O, Pa shares edges with 2 Pa. That count leaves out Cs and Rb.", "The relaxed crystal is itself among the listed phases, one from Alexandria.", "No moments survive from a start with parallel spins.", "The band gap is indirect, from Γ to the zone-boundary point k = (0.5, 0.5, −0.5). The least direct gap lies at Γ. Here k is in the reciprocal axes of the conventional cell."]}, "run_times": {"relaxation_and_ground_state": ["The learned potential PET-MAD, first guess at the structure, which DFT may not use (8 atoms): 12 s on 4 vCPUs (AMD EPYC).", "r²SCAN single point, 3 runs (8 atoms): from 5 s (32 k-points) to 16 s (200 k-points) on 4 vCPUs (Intel Xeon), summing to 35 s.", "r²SCAN relaxation (8 atoms, 60 k-points, 6 steps): 19 s on 4 vCPUs (Intel Xeon).", "r²SCAN single point with band energies, 2 runs (8 atoms, 54 k-points): 8 s (bands at 10 k-points) and 21 s (bands at 116 k-points) on 4 vCPUs (Intel Xeon).", "r²SCAN+SOC single point with band energies (8 atoms, 32 k-points, bands at 13 k-points): 11 s on 4 vCPUs (Intel Xeon).", "r²SCAN+SOC single point with band energies (8 atoms, 32 k-points, with a search for the band edges over many further k-points): 14 s on 16 vCPUs (Intel Xeon).", "Together these used 11 vCPU-minutes."]}}